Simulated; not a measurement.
{"formula": "CaGa2O4", "space_group": "Pna2_1", "property": "the electronic and static permittivities, Born charges and optical vibrations at Γ", "method": {"name": "the dielectric response, starting from the crystal as relaxed in HSEsol", "program": "our DFT code", "run_in": "HSEsol", "by_quantity": ["birefringence: HSEsol, of the electrons alone, at long wavelengths; in size", "refractive index: HSEsol, of the electrons alone, at long wavelengths"], "in_general": "Perturbation theory gives the electronic permittivity and, except in most magnets, the Born charges. Where it can't take the ground state's functional, another stands in. Harmonic vibrations give the ions' part. Against measurements, r²SCAN's electronic permittivity was typically 5% off (HSE06's 2%), at worst 31% high or 66% low, and the top frequency 3%. Across 120 crystals, r²SCAN's static permittivity was typically 4% off below 20, and 21% above. Our DFT code gives the electrons' response and force constants. A repeat uses VASP. Our own scripts take slopes where runs give only forces or Berry phases, impose symmetry and sum rules, find the modes, and apply Gonze and Lee's formulas.", "caveats": ["Our DFT code calculated the response to a field and the vibrations at Γ by perturbation theory in HSEsol, for the relaxed crystal. The force constants come from a coarser k-mesh than usual, and are corrected by the change that r²SCAN shows between the two. The field's k-mesh was a little too coarse. So the response is corrected by two thirds of the change that r²SCAN shows from that mesh to a converged one, since HSE06's electronic permittivity changed by about that share in our tests.", "Those differ slightly, which adds to the error of any difference between the runs, and can by itself fail a check."]}, "structure": {"cell": {"a": 10.253, "b": 7.675, "c": 9.072}, "sites": [["Ca", "4a", 0.1143, 0.0038, 0], ["Ca", "4a", 0.1801, 0.4941, 0.048], ["Ga", "4a", 0.0941, 0.6849, 0.6709], ["Ga", "4a", 0.1161, 0.2835, 0.6721], ["Ga", "4a", 0.1294, 0.6917, 0.3441], ["Ga", "4a", 0.1518, 0.2399, 0.345], ["O", "4a", 0.0309, 0.4763, 0.6077], ["O", "4a", 0.0417, 0.2398, 0.8518], ["O", "4a", 0.047, 0.1737, 0.1936], ["O", "4a", 0.0918, 0.1341, 0.5148], ["O", "4a", 0.1801, 0.657, 0.8433], ["O", "4a", 0.1973, 0.4705, 0.3189], ["O", "4a", 0.2061, 0.7455, 0.5217], ["O", "4a", 0.2041, 0.794, 0.1781]], "relaxed_in": "HSEsol", "starting_structure": "a measured one from the Crystallography Open Database"}, "values": {"electronic_permittivity": 3.15, "static_permittivity": 11.3, "refractive_index": 1.775, "birefringence": 0.041, "lowest_optical_vibration_at_Γ_in_cm⁻¹": 56, "highest_vibration_at_Γ_without_the_longitudinal_shift_in_cm⁻¹": 786, "highest_vibration_at_Γ_with_the_longitudinal_shift_in_cm⁻¹": 815}, "notes_on_the_results": {"notes": ["Our DFT code calculated the response to a field and the vibrations at Γ by perturbation theory in HSEsol, for the relaxed crystal. The force constants come from a coarser k-mesh than usual, and are corrected by the change that r²SCAN shows between the two. The field's k-mesh was a little too coarse. So the response is corrected by two thirds of the change that r²SCAN shows from that mesh to a converged one, since HSE06's electronic permittivity changed by about that share in our tests. Uncorrected, its mean is 3.13.", "Electronic permittivity ε∞, with the ions held: 3.19 along a, 3.06 along b and 3.20 along c, with a mean of 3.15. Well below the gap and above the vibrations, the mean gives a refractive index of 1.775, and the birefringence is 0.041.", "Born charges in e, as means over directions, with their range over an element's sites: Ca +2.37 to +2.47, Ga +2.64 to +2.78, O −1.98 to −1.93.", "Static permittivity, with the ions free and the cell held: 10.5 along a, 12.3 along b and 11.1 along c, with a mean of 11.3. Of the 8.13 that the ions add to the mean, 1.11 comes from the vibration at 102 cm⁻¹ (kinetic energy 34% Ca, 34% O and 32% Ga). The lowest vibration that adds 0.1 or more is at 56 cm⁻¹ (54% Ga, 29% O and 17% Ca), and adds 0.23. The polar vibrations' mean frequency, weighted by what each adds and taken over inverse squares, is 138 cm⁻¹.", "Optical vibrations at Γ, without the longitudinal shift, run from 56 to 786 cm⁻¹, and number 165. The lowest one's kinetic energy is 54% Ga, 29% O and 17% Ca, and the highest one's 92% O. With the field that a long polar wave brings, the highest frequency in any direction is 815 cm⁻¹."]}, "run_times": {"this_calculation": ["Our DFT code, HSEsol DFPT Γ-point phonons with their ground state (56 atoms, 8 k-points): 2.5 h on 32 vCPUs (AMD EPYC).", "Our DFT code, r²SCAN DFPT Γ-point phonons with their ground state, 2 runs (56 atoms): 3.3 min (8 k-points) and 7.6 min (3×3×3 k-mesh) on 16 vCPUs.", "Our DFT code, HSEsol single point (56 atoms, 4 k-points): 4.7 min on 16 vCPUs (AMD EPYC).", "Our DFT code, HSEsol DFPT permittivity and Born charges with their ground state (56 atoms, 4 k-points): 30 min on 32 vCPUs (Intel Xeon).", "Our DFT code, r²SCAN DFPT permittivity and Born charges with their ground state (56 atoms, 4 k-points): 2.7 min on 16 vCPUs (AMD EPYC).", "Our DFT code, r²SCAN DFPT permittivity and Born charges with their ground state (56 atoms, 3×3×3 k-mesh, further k-points of its own for the field's response): 77 s on 16 vCPUs (Intel Xeon).", "Together these used 102 vCPU-hours."]}}